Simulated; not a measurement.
{"formula": "Ba0.25Ca0.75Zn2Si2", "space_group": "I4/mmm", "property": "random alloy", "of": {"alloy": "Ba1-xCaxZn2Si2", "x": 0.75}, "method": {"name": "r²SCAN on a special quasirandom cell of 80 atoms, at 0 K and without the entropy of mixing", "program": "The DFT code, and icet 4.0 for the arrangement", "known_error": "We have no test on such alloys, and in our tests on eight alloys of two metals, the mixing energy missed the measured or fitted one by 17 meV per atom on average, and by 48 in Cu–Au."}, "notes": ["In our tests two codes' mixing energies differed by up to 1.3 meV per atom, which here would be 0.03 eV in the interaction parameter.", "Neither end member was found to have moments, and the cell was calculated without spin.", "The cell holds only 4 Ba atoms, so it is a rough stand-in for a random alloy.", "The distances are means over each shared site's 16 nearest atoms.", "The formation energy is relative to bcc Ba, fcc Ca, hcp Zn and diamond Si."], "values": {"mixing_energy_meV_per_atom": 9.1, "interaction_parameter_eV_per_shared_site": 0.241, "formation_energy_eV_per_atom": -0.332, "density_g_per_cm3": 4.5, "volume_Å3_per_atom": 18.55, "volume_above_vegards_law_percent": 0.2, "mean_nearest_neighbour_distances_Å": {"Ba–Zn": 3.35, "Ba–Si": 3.3, "Ca–Zn": 3.3, "Ca–Si": 3.23}}, "structure": {"cell": {"a": 4.28, "c": 10.126}, "sites": [[{"Ba": 0.25, "Ca": 0.75}, "2a", 0, 0, 0], ["Zn", "4d", 0, 0.5, 0.25], ["Si", "4e", 0, 0, 0.383]], "relaxed_in": "r²SCAN", "starting_structure": "one between the relaxed BaZn2Si2 and CaZn2Si2, both begun in the structure of BaZn2Si2, which is a calculated one from the Materials Project"}, "ground_state": {"method": "r²SCAN", "program": "dft", "energy_above_hull_meV_per_atom": 17}, "notes_on_the_results": {"notes": ["By a learned potential, CaZn2Si2 would distort in this structure and gain 2 meV per atom. Its energy and volume leave that out, while the alloy's cell was free to distort, so the mixing energy may be too low, and the departure from Vegard's law may be the distortion's.", "Among measured and predicted phases the hull is of Ca2Zn5Si3 (P4mm), BaZn2Si2 (I4/mmm), Ca3Zn2Si4 (P-62m) and Si, and lies 8 meV per atom below the end members in this structure, from which the mixing energy is taken.", "The mixing energy takes the end members on the cell's own k-points, and would be 9.3 meV per atom with them on their usual meshes. In our tests on small cells of metals, the k-points left errors of up to 4 meV per atom in the mixing energy.", "The structure is the supercell's average, in BaZn2Si2's symmetry, and the atoms lie up to 0.16 Å from its sites. A learned potential took the relaxation's first steps, and DFT finished it."]}, "run_times": {"this_property": ["r²SCAN single point, 5 runs (5 atoms): from 7 s (400 k-points, light settings) to 14 s (5×5×5 k-mesh, spin-polarised) on 4 vCPUs, summing to 46 s.", "r²SCAN relaxation, 2 runs (5 atoms, 5 steps): 13 s (400 k-points) and 16 s (864 k-points) on 4 vCPUs (AMD EPYC).", "r²SCAN single point with band energies (5 atoms, 432 k-points, bands at 199 k-points): 15 s on 4 vCPUs (AMD EPYC).", "The learned potential PET-MAD, first guess at the structure, which DFT may not use (5 atoms): 10 s on 4 vCPUs (Intel Xeon).", "r²SCAN single point, 7 runs (5 atoms): from 5 s (400 k-points, light settings) to 11 s (1,024 k-points) on 4 vCPUs (AMD EPYC), summing to 57 s.", "r²SCAN single point (80 atoms, 4×4×4 k-mesh): 3.0 min on 16 vCPUs (AMD EPYC).", "r²SCAN relaxation, 2 runs (5 atoms): 12 s (512 k-points, 6 steps) and 13 s (972 k-points, 3 steps) on 4 vCPUs (AMD EPYC).", "r²SCAN relaxation (80 atoms, 3×3×3 k-mesh, 4 steps): 2.0 min on 16 vCPUs (AMD EPYC).", "r²SCAN single point with band energies (5 atoms, 512 k-points, bands at 210 k-points): 9 s on 4 vCPUs (AMD EPYC).", "The learned potential PET-MAD, relaxations of the shaken end members, with the choice of their supercell (80 atoms): 69 s on 4 vCPUs (Intel Xeon).", "icet and the learned potential PET-MAD, search for a special quasirandom structure, and its relaxation to start DFT from (80 atoms): 28 s on 4 vCPUs (Intel Xeon).", "r²SCAN relaxation, unconverged (80 atoms, 3×3×3 k-mesh, 6 steps): 4.9 min on 16 vCPUs (AMD EPYC).", "Together these used 3.0 vCPU-hours.", "Its runs, timed or not, include those on its pure end members."]}}